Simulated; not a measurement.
{"formula": "Ba3Ir4Si16", "space_group": "I4/mmm", "property": "Mössbauer parameters", "of": {"nucleus": "193Ir"}, "method": {"name": "r²SCAN", "program": "dft", "known_error": "These runs use's own PAW data, which differ from the ground state's."}, "notes": ["Spin–orbit coupling is left out, which can move the gradients at and beside Ir. In our tests it moved some heavy elements' by next to nothing, and Bi's in Bi₂Se₃ by over half."], "values": {"sites": {"Ir": {"isomer_shift_mm_per_s": 0.9, "quadrupole_splitting_mm_per_s": -1.51, "Vzz_1e21_V_per_m2": -9.6, "asymmetry": 0.34, "Vzz_axis": "at right angles to c"}}}, "structure": {"cell": {"a": 6.232, "c": 22.178}, "sites": [["Ba", "2a", 0, 0, 0], ["Ba", "4d", 0, 0.5, 0.25], ["Ir", "8g", 0, 0.5, 0.09], ["Si", "4e", 0, 0, 0.1963], ["Si", "4e", 0, 0, 0.3072], ["Si", "8j", 0.2233, 0.5, 0], ["Si", "16m", 0.2438, 0.2438, 0.1331]], "relaxed_in": "r²SCAN", "starting_structure": "a guess, made by putting other elements into another crystal's structure, and relaxing or resizing it with learned potentials"}, "ground_state": {"method": "r²SCAN", "program": "dft", "energy_above_hull_meV_per_atom": 83, "magnetic_order": "none"}, "notes_on_the_results": {"notes": ["The parameters are for atoms at rest. Velocities are for the γ ray of 73 keV. The splitting has the sign of eQVzz, for the ground level's tabulated quadrupole moment Q of +751 mb (Stone, IAEA, INDC(NDS)-0833, 2021).", "By Löwdin's projections in the DFT code, Ir's d orbitals hold 8.12 electrons, and dxy + dx²−y² − (dxz + dyz)/2 − dz² is +0.06, with z along the axis of Vzz. These counts move charge from anions to cations, so they compare only between sites with like neighbours, and to about 0.03 electron. A positive imbalance makes Vzz more positive, but uneven p orbitals, which aren't counted, often outweigh it.", "The isomer shift is against Ir metal, from the density at the nucleus by a straight line that is fitted to the measured shifts of 7 sites. So few sites make the known error itself unsure, and five of them are complex ions, which we calculated in salts of our own choice."]}, "run_times": {"this_property": ["r²SCAN single point with electric field gradients (23 atoms, 400 k-points): 1.9 min on 4 vCPUs (Intel Xeon).", "r²SCAN single point with electric field gradients on a coarser k-mesh as a check (23 atoms, 243 k-points): 33 s on 4 vCPUs (Intel Xeon).", "r²SCAN single point (23 atoms, 243 k-points): 16 s on 16 vCPUs (Intel Xeon).", "Together these used 14 vCPU-minutes."]}}